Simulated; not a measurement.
{"formula": "ZrSnO4", "space_group": "Cmmm", "property": "Raman spectrum", "method": {"name": "harmonic modes at Γ, from force constants, Born charges and Raman tensors by perturbation theory in r²SCAN, with Placzek's formula for a powder's areas at 532 nm and 300 K, off resonance", "program": "The DFT code, with our own scripts for the modes, their symmetries and their areas", "known_error": "In our tests on 40 insulators, half of 110 measured Raman lines were met within 1.4%, and nine in ten within 7%; the line of largest area was the one that is measured strongest in 8 of 10 crystals (whose spectra we took from memory), and no efficiency was set against a measured one."}, "notes": ["Strongest means of largest area. Widths aren't calculated, and a narrow line may stand taller.", "Only a few kinds of bond are examined in naming a mode's motion, so it may also stretch others.", "The values leave out spin–orbit coupling.", "The remaining notes are on the crystal's structure and ground state.", "The gap in r²SCAN is typically 20 to 30% too narrow, by our tests."], "caution": "Some of these results are doubtful; see the notes after them.", "values": {"lines_allowed_by_symmetry": 6, "strongest_line_cm-1": 602, "strongest_line_percent_of_area": 41, "strongest_line_efficiency_1e-9_per_cm_per_sr": 120, "total_efficiency_1e-9_per_cm_per_sr": 300, "lines": [{"frequency_cm-1": 124, "symmetry": "B1g", "area_percent_of_strongest": 1, "kinetic_energy_and_motion": "O 100%"}, {"frequency_cm-1": 385, "symmetry": "B1g", "area_percent_of_strongest": 1, "kinetic_energy_and_motion": "O 100%"}, {"frequency_cm-1": 417, "symmetry": "B3g", "area_percent_of_strongest": 21, "kinetic_energy_and_motion": "O 100%; stretches Sn–O"}, {"frequency_cm-1": 466, "symmetry": "B2g", "area_percent_of_strongest": 98, "kinetic_energy_and_motion": "O 100%; stretches Zr–O"}, {"frequency_cm-1": 602, "symmetry": "Ag", "area_percent_of_strongest": 100, "kinetic_energy_and_motion": "O 100%; stretches Sn–O and Zr–O"}, {"frequency_cm-1": 765, "symmetry": "Ag", "area_percent_of_strongest": 22, "kinetic_energy_and_motion": "O 100%; stretches Sn–O and Zr–O"}], "optical_modes_by_where_symmetry_allows_them": {"Raman": "2Ag + 2B1g + B2g + B3g", "infrared": "3B1u + 3B2u + 3B3u"}, "mean_electronic_permittivity": 4.32}, "structure": {"cell": {"a": 6.799, "b": 6.866, "c": 3.218}, "sites": [["Zr", "2a", 0, 0, 0], ["Sn", "2c", 0.5, 0, 0.5], ["O", "4h", 0.1965, 0, 0.5], ["O", "4i", 0, 0.3076, 0]], "relaxed_in": "r²SCAN", "starting_structure": "a calculated one from the Alexandria database"}, "ground_state": {"method": "r²SCAN", "program": "dft", "energy_above_hull_meV_per_atom": 41, "magnetic_order": "none"}, "notes_on_the_results": {"notes": ["The line at 466 cm⁻¹ is 98% as strong as the strongest, so a small error could make them change places.", "In the vibration at 602 cm⁻¹, with the largest move of an atom taken as 0.1 Å, the first-order changes of length include −0.06 to +0.10 Å for Sn–O (2.06 to 2.08 Å long) and −0.06 to +0.10 Å for Zr–O (2.09 to 2.11 Å long, and changing most at 2.11).", "For the three strongest lines, the sites with at least 15% of the kinetic energy are: O2 (52%) and O1 (48%) in the Ag line at 602 cm⁻¹; O1 (100%) in the B2g line at 466 cm⁻¹; O1 (52%) and O2 (48%) in the Ag line at 765 cm⁻¹. An element's sites are numbered in the structure's order.", "With a least direct gap of only 2.84 eV in r²SCAN, the Raman strengths are rough, and in our test a gap of 1.2 eV gave ZnO the wrong strongest line. They grow fast as a gap narrows, so any error in the gap shows in them, and a laser of 2.33 eV that is near the real gap, or above it, gives other strengths, by resonance.", "A separate calculation of its harmonic spectrum, by frozen waves, found no imaginary mode at its own wavevectors.", "The remaining notes are on the crystal's structure and ground state.", "Learned potentials relaxed some other structures of this formula and put them higher, and DFT didn't calculate them, so one may still be lower."]}, "run_times": {"this_property": ["r²SCAN DFPT Γ-point phonons, permittivity and Born charges with their ground state (6 atoms, 192 k-points, further k-points of its own for the field's response): 18 s on 4 vCPUs (AMD EPYC 9R45).", "r²SCAN DFPT Raman tensors and χ⁽²⁾ with their ground state (6 atoms, 175 k-points, 324-point k-mesh for the density and further k-points of its own for the field's response): 25 s on 16 vCPUs (AMD EPYC).", "Together these used 7.9 vCPU-minutes."]}}